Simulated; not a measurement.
{"formula": "La3NiSn2", "space_group": "Pnma", "property": "Bader charges", "method": {"name": "r²SCAN, with Bader's analysis of the density", "program": "our DFT code", "known_error": "In our tests on over 100 crystals, our DFT code's and VASP's mean charges of an element differed by 0.01 e in the median, and by about 0.3 e at most, in perchlorates, where our DFT code's match a calculation with all the electrons."}, "notes": ["Sites are numbered by element in the order of the structure's list, and are given only where an element's atoms differ by 0.05 e or more.", "A Bader charge is not an oxidation state: in a salt it's usually smaller, and in an alloy it also counts how the atoms share the space.", "Our own script averages the atoms' charges, and gives any maximum of the density on a bond between two like atoms of a non-metal or metalloid to those atoms.", "Electrons between the atoms, as in an electride, count as an atom's unless the density has a maximum there.", "The values leave out spin–orbit coupling.", "The remaining notes are on the crystal's structure and ground state.", "r²SCAN can give a metal moments that are too large, or that the real one lacks, and can choose the wrong order."], "caution": "The crystal's structure or ground state is in some doubt; see the notes after the results.", "values": {"mean_charges_e": {"La": 1.33, "Ni": -0.94, "Sn": -1.52}, "charges_of_unlike_sites_e": {"La1": 1.36, "La2": 1.3, "La3": 1.32, "Sn1": -1.66, "Sn2": -1.39}, "mean_basin_volumes_Å3": {"La": 26.7, "Ni": 21.6, "Sn": 39.0}}, "structure": {"cell": {"a": 12.666, "b": 4.572, "c": 12.406}, "sites": [["La", "4c", 0.0608, 0.25, 0.1269], ["La", "4c", 0.2272, 0.25, 0.7995], ["La", "4c", 0.3842, 0.25, 0.0511], ["Ni", "4c", 0.1246, 0.25, 0.3634], ["Sn", "4c", 0.3007, 0.25, 0.4927], ["Sn", "4c", 0.4828, 0.25, 0.8086]], "relaxed_in": "r²SCAN", "starting_structure": "a calculated one from the Alexandria database"}, "ground_state": {"method": "r²SCAN", "program": "our DFT code", "energy_above_hull_meV_per_atom": 24, "magnetic_order": "ferromagnetic", "kind_of_order_is_decided_in_this_method": false}, "notes_on_the_results": {"notes": ["The remaining notes are on the crystal's structure and ground state.", "The magnetic order is undecided, since a rougher run with opposed spins, which are slight within the atomic spheres, ended near or below parallel spins and wasn't followed up."]}, "run_times": {"this_property": ["Our DFT code, r²SCAN single point with Bader charges (24 atoms, 126 k-points, spin-polarised): 7.0 min on 16 vCPUs (Intel Xeon)."]}}